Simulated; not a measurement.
{"material": "amorphous InGaZnO₄", "defect": "holes trapped by the film itself, singly and as a closed-shell pair", "method": "These results are calculated by density functional theory, in the hybrid HSE06 unless a key names another functional. The film is modelled by 6 periodic cells, with no surface, which were chosen from 8 for a low energy and a wide gap. First the learned potential PET-MAD-S 1.6 quenched them from the melt at about 60 K/ps, with springs to keep hot anions from pairing. r²SCAN then aged each by keeping whichever of over 100 local disturbances lowered it, and r²SCAN+rVV10 relaxed it to zero stress. Plain r²SCAN then relaxed its atoms once more. Each site is one cell, with the deepest trap that was found in it at each charge. A pair can lie elsewhere than a single carrier, or switch several bonds, so U needn't be one trap's. Our plane-wave PAW DFT code relaxed each charge at fixed volume and spin, first in r²SCAN (500 eV) from distorted starts and from the neighbouring charges' structures, and then in HSE06 (450 eV) from the best of those, at the k-point (¼, ¼, ¼), with Γ too for the band edges. Spin–orbit coupling and zero-point motion are left out. Charged cells have Kumagai and Oba's correction, and vertical levels that of Gake et al., both in our own code, with the film's dielectric constants from perturbation theory in r²SCAN, at Γ in one to three of its cells.", "known_error": "In our tests, mostly on vacancies, H and main-group guests in oxides and nitrides, a site's thermodynamic level in HSE06 moved by 0.05 eV in VASP at the same structures (root mean square), by 0.2 in a cell four times as large, and by 0.2 with 60% more starts, which moved a mean of six sites by 0.1. Most hardly moved, and a few by 1 eV or more. Those starts moved HSE06's vertical levels by 0.4 eV, and formation energies in both HSE06 and r²SCAN by 0.2, apart from two sites in Si₃N₄. Where we compared them, HSE06's gaps of such cells lay from about 1.5 eV under measured ones (SiO₂ and AlN) to about 1 over (Nb₂O₅), so whether a level near an edge is in a real film's gap isn't settled.", "check_against_measurements": "In HSE06, eleven vertical levels in amorphous oxides were 0.9 eV from measured absorption, photoemission and detrapping energies (root mean square), which misses our bar of 0.6, though an absorption also has the attraction that these leave out. The error in a change was 1.2 eV, against 2.1 for predicting none. HSE06's thermodynamic levels in two silicate glasses failed against redox potentials in melts: under 80% of pairs were in order, and changes were worse than predicting none. A melt compensates each charge and these cells don't, and the errors follow the defect's charge, by about 1 eV for each unit.", "definitions": "A level is the Fermi level at which two relaxed charges are equal in energy, whatever barrier lies between them. A vertical level keeps the atoms of its first charge, and has no attraction between electron and hole. Each method's edges are its own highest filled and lowest empty levels of the same cell with nothing added. They can be tail states, and they and the film's own traps can lie on the miscoordinated atoms that a fast quench leaves. U is the level at which a charge gains an electron less that at which it loses one. A carrier counts as spread if under about half of it lies in a sphere of 15 atoms' volume. So small a cell can't hold a shallow, hydrogen-like state. A state with no unpaired electron is spin-restricted. Each method has its own state of each charge, which is the lowest that it found, except that one with a spread carrier has to be 0.7 eV lower to count. Charges that weren't tried can be lower, as the film itself can trap further carriers. A bond is any contact within 0.45 Å of the covalent radii's sum that no third atom bridges at over 80°. An atom's spin or share is that in its Voronoi cell.", "charges_tried": ["+2", "+1", "0"], "site": "3 of 6", "the_host_cells_atoms_by_number_of_bonds_in_r2scan": {"Ga": {"4": 9, "5": 6}, "In": {"5": 5, "6": 10}, "O": {"3": 24, "4": 36}, "Zn": {"4": 10, "5": 5}}, "structure_before_relaxing_made_from_the_r2scan_host": {"lattice_angstrom": [[11.193, -0.262, -0.136], [-0.263, 10.803, -0.078], [-0.131, -0.079, 10.673]], "positions_angstrom": {"Ga1": [0.13, 7.38, 0.63], "Ga2": [2.57, 9.74, 6.59], "Ga3": [3.86, 1.04, 4.49], "Ga4": [5.54, 6.13, 0.78], "Ga5": [6.96, 1.76, 7.5], "Ga6": [9.32, 9.32, 11.38], "Ga7": [7.17, 3.53, 2.09], "Ga8": [4.3, 9.15, 3.38], "Ga9": [9.48, 0.46, 6.67], "Ga10": [1.56, 3.1, 3.45], "Ga11": [9.74, 8.74, 3.86], "Ga12": [3.21, 8.13, 0.65], "Ga13": [6.94, 7.1, 3.56], "Ga14": [5.36, 2.3, 10.32], "Ga15": [8.97, 8.47, 6.85], "In16": [2.09, 1.77, 6.79], "In17": [7.76, 2.2, 4.61], "In18": [4.68, 3.79, 7.03], "In19": [1.55, 6.71, 3.29], "In20": [4.29, 6.9, 5.77], "In21": [10.52, 3.91, 1.05], "In22": [4.56, 4.21, 3.6], "In23": [0.8, 10.43, 9.0], "In24": [10.08, 5.67, 8.34], "In25": [3.47, 1.12, 1.37], "In26": [7.38, 5.16, 6.05], "In27": [1.71, 4.87, 6.41], "In28": [4.36, 10.01, 8.98], "In29": [6.05, 9.75, 5.97], "In30": [10.47, 2.58, 8.89], "O31": [6.67, 5.79, 10.16], "O32": [5.87, 8.57, 9.52], "O33": [6.16, 5.68, 4.44], "O34": [0.9, 1.2, 2.87], "O35": [2.98, 0.22, 8.07], "O36": [9.38, 7.53, 10.98], "O37": [10.04, 7.03, 6.79], "O38": [8.85, 4.21, 4.88], "O39": [2.71, 8.86, 9.72], "O40": [5.22, -0.16, 4.45], "O41": [5.42, 5.82, 7.2], "O42": [2.51, 4.77, 2.8], "O43": [8.6, 4.72, 1.95], "O44": [3.66, 4.84, 5.39], "O45": [9.15, 9.92, 8.02], "O46": [8.77, 7.16, 3.83], "O47": [5.62, 4.69, 1.85], "O48": [3.22, 7.77, 4.12], "O49": [0.42, 6.83, 9.6], "O50": [-0.2, 3.56, 3.12], "O51": [3.35, 2.34, 3.22], "O52": [8.77, 1.85, 7.92], "O53": [-0.13, 6.12, 1.99], "O54": [9.45, 4.27, 9.84], "O55": [0.45, 5.91, 4.91], "O56": [8.03, 5.49, 7.95], "O57": [7.86, 10.2, 0.2], "O58": [9.86, 1.55, 5.19], "O59": [4.2, 8.91, 6.79], "O60": [9.37, 9.59, 5.44], "O61": [5.9, 2.95, 8.68], "O62": [3.92, 3.08, 0.32], "O63": [7.15, 2.77, 0.35], "O64": [11.04, 4.04, 7.35], "O65": [5.83, 8.32, 4.36], "O66": [7.58, 0.6, 5.98], "O67": [0.3, 1.29, 7.91], "O68": [6.65, 3.17, 6.26], "O69": [9.58, 9.92, 2.47], "O70": [3.78, 6.37, 0.36], "O71": [10.19, 1.86, 0.18], "O72": [6.25, 0.13, 8.1], "O73": [2.97, 10.47, 2.74], "O74": [1.63, 8.0, 1.54], "O75": [8.46, 1.89, 2.61], "O76": [1.28, 3.08, 5.32], "O77": [-0.26, 9.97, 10.75], "O78": [1.03, 9.05, 7.35], "O79": [1.89, 1.07, 10.51], "O80": [2.33, 6.77, 6.89], "O81": [4.07, 2.02, 6.03], "O82": [2.71, 3.54, 7.93], "O83": [0.37, 8.59, 4.12], "O84": [4.63, 8.82, 1.57], "O85": [7.16, 8.22, 7.02], "O86": [6.14, 2.79, 3.45], "O87": [6.78, 7.31, 1.72], "O88": [5.08, 0.62, 0.07], "O89": [1.14, 3.99, 0.0], "O90": [2.34, 0.1, 5.33], "Zn91": [9.83, 5.36, 3.58], "Zn92": [2.28, 2.82, 9.67], "Zn93": [7.39, 9.79, 8.87], "Zn94": [10.49, 3.36, 5.53], "Zn95": [0.44, 1.03, 1.0], "Zn96": [2.74, 4.76, 0.84], "Zn97": [8.29, 6.26, 0.84], "Zn98": [6.44, 6.92, 8.48], "Zn99": [6.34, 9.05, 0.74], "Zn100": [7.48, 4.16, 9.4], "Zn101": [1.2, 10.24, 3.52], "Zn102": [8.39, 1.27, 0.77], "Zn103": [10.22, 1.29, 3.25], "Zn104": [0.48, 7.66, 5.94], "Zn105": [1.86, 7.53, 8.55]}}, "gap_in_hse06_ev": 2.7, "gap_in_r2scan_ev": 1.5, "levels": [{"charges": "+2/+1", "above_valence_edge_in_hse06_ev": 1.07, "below_conduction_edge_in_hse06_ev": 1.63, "above_valence_edge_in_r2scan_ev": -0.3}, {"charges": "+1/0", "above_valence_edge_in_hse06_ev": 0.53, "below_conduction_edge_in_hse06_ev": 2.17, "above_valence_edge_in_r2scan_ev": -0.1}, {"charges": "+2/0", "above_valence_edge_in_hse06_ev": 0.8, "below_conduction_edge_in_hse06_ev": 1.9, "above_valence_edge_in_r2scan_ev": -0.2}], "vertical_levels": [{"from_charge": "+1", "to_charge": "+2", "above_valence_edge_in_hse06_ev": -0.69, "below_conduction_edge_in_hse06_ev": 3.39, "notes_on_hse06": ["Here it lies within the valence band."]}, {"from_charge": "+1", "to_charge": "0", "above_valence_edge_in_hse06_ev": 1.82, "below_conduction_edge_in_hse06_ev": 0.88}], "u_by_charge_in_hse06_ev": {"+1": -0.54}, "states_in_hse06": [{"charge": "+2", "unpaired_electrons": 0, "carriers": "bound", "lowest_of_the_charges_tried_at_fermi_levels": "below 0.80 eV", "correction_included_in_hse06_ev": 0.49, "new_bonds_between_anions": ["O34–O50 at 1.45 Å"], "trapped_pairs": [{"what": "two holes, in a new bond", "mainly_on": [{"atom": "O34", "bonds": "O at 1.45, Zn at 1.95, Zn at 1.98 Å"}, {"atom": "O50", "bonds": "O at 1.45, Ga at 1.86, In at 2.21 Å"}]}], "unpaired_electrons_tried_in_either_method": [0], "starts": {"HSE06": 2, "r²SCAN": 17}, "largest_force_ev_per_angstrom": 0.027, "relaxed_positions_of_atoms_that_moved_over_0.15_angstrom": {"Ga1": [0.17, 7.23, 0.68], "Ga9": [9.34, 0.41, 6.61], "Ga10": [1.93, 3.47, 3.69], "In22": [4.76, 4.24, 3.62], "O34": [0.52, 1.62, 2.73], "O36": [9.47, 7.46, 11.14], "O42": [2.71, 4.93, 2.8], "O48": [3.1, 7.94, 4.19], "O50": [0.38, 3.06, 2.74], "O53": [-0.03, 5.94, 2.04], "O55": [0.48, 5.74, 4.86], "O67": [0.44, 1.37, 8.03], "O69": [9.69, 9.82, 2.49], "O83": [0.32, 8.42, 4.19], "Zn101": [1.49, 9.78, 3.67], "Zn103": [9.98, 0.81, 3.38]}}, {"charge": "+1", "unpaired_electrons": 1, "carriers": "bound", "correction_included_in_hse06_ev": 0.14, "atoms_with_most_spin": [{"atom": "O50", "spin": 0.65, "bonds": "Ga at 1.88, In at 2.14, Zn at 2.31 Å"}, {"atom": "O34", "spin": 0.28, "bonds": "Zn at 1.97, Zn at 2.00, Ga at 2.08, Zn at 2.13 Å"}], "other_minima": [{"uncorrected_energy_over_this_in_hse06_ev": 0.05, "unpaired_electrons": 1}, {"uncorrected_energy_over_this_in_hse06_ev": 0.18, "unpaired_electrons": 1}], "unpaired_electrons_tried_in_either_method": [1], "starts": {"HSE06": 6, "r²SCAN": 8}, "largest_force_ev_per_angstrom": 0.028, "relaxed_positions_of_atoms_that_moved_over_0.15_angstrom": {"Ga9": [9.32, 0.41, 6.59], "O50": [-0.1, 3.4, 3.03], "O67": [0.45, 1.38, 8.05], "Zn103": [10.14, 1.07, 3.28]}}, {"charge": "0", "unpaired_electrons": 0, "lowest_of_the_charges_tried_at_fermi_levels": "above 0.80 eV", "unpaired_electrons_tried_in_either_method": [0], "starts": {"HSE06": 2, "r²SCAN": 3}, "largest_force_ev_per_angstrom": 0.016, "relaxed_positions_of_atoms_that_moved_over_0.15_angstrom": {"Ga9": [9.34, 0.41, 6.59], "O67": [0.45, 1.38, 8.06]}}]}